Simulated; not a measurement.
{"what": "Modifying a surface, as before an etch: added O, on bare Cu(111)", "coverage": "18 O atoms in the cell, which is 27.3 per nm², or 3/2 for each (1×1) cell of the unreconstructed face", "series": "The coverage changes, through 1, 3, 4, 6, 9, 12 and 18 in the cell.", "method": "Plane-wave PAW DFT in our DFT code, with a smooth cutoff centred on 570 eV, a shifted 4×4 mesh, a dipole correction, and Gaussian smearing of 0.2 eV, extrapolated to zero. Slabs and gases were relaxed in r²SCAN+rVV10. RPBE and rev-vdW-DF2 are single points on the r²SCAN+rVV10 structures and lattice, and of those only rev-vdW-DF2 has dispersion. The cell keeps the untreated lattice, so a modified layer can be strained. Energies have no zero-point, thermal or spin–orbit terms, and none is a barrier. Each slab's energy had a search for lower electronic states, spin-polarised ones included. Each gas is the lowest of a few shapes, in each functional's own lowest spin, which needn't be the measured ground state.", "starting_surface": "Cu₆₀, over 65.9 Å². The slab was cut from the bulk crystal, with 5 atomic layers. The lowest 2 are held at the bulk's places.", "search": "Basin hopping with short anneals, on the learned potentials PET-MAD-XS and PET-MAD-S (1.6), which have no spin, tried 17,964 structures, with the added atoms on the surface, in its bonds and beneath it. From the lowest, 200 more were tried on another learned potential. The lowest structures on like materials were also tried here, first on a learned potential. The surface's own atoms could move, but none was added or lost. A structure didn't count if a molecule had come off, if two like added atoms had bonded, if one lay among the held atoms, or if it stood over 6 Å above the starting top. DFT calculated 20 of them and relaxed 7, with PET-MAD-S choosing the optimiser's steps. DFT ranked them without spin, apart from the few that had a search for lower states, and then tried 19 of the others again with spin. The lowest in this cell needn't be the real surface's form, nor one that it can reach.", "known_errors": "This kind's check against measurements passed for structures, and missed for energies and levels. In r²SCAN+rVV10, 25 bond lengths of adatoms on metals, Si and Ge were off by a mean 1.3% (0.03 Å), and the commonest site was right in all 30 layers, though for I on Ni(100) the lowest structure was a rebuilt one, and not the measured overlayer. It overbound H, O, Cl and I on metals by a mean 12% of the bond to the free atom (0.41 eV in 14 cases, against a mark of 8%), and by 28% in the four with a halogen. On those 14, rev-vdW-DF2 erred by 12% and RPBE by 5%. They take the lowest calculated coverage, which can be below the measured one. In r²SCAN+rVV10, eight changes of a work function, ionisation energy or electron affinity were off by a mean 38% (0.51 eV, against a mark of 25%), and 11 of 12 measured signs were right. The largest error was 87% (2.6 eV), for O on diamond, where the search found a rebuilt layer that the real surface needn't have. Against nine measured enthalpies of reactions among main-group gases, the bare electronic energies were off by a mean 2% (0.16 eV) in r²SCAN+rVV10, 8% in RPBE, 5% in rev-vdW-DF2 and 2% in HSE06. Against four of tungsten's fluorides, which also lack spin–orbit coupling, r²SCAN+rVV10 overbound by a mean 7% (0.9 eV). Removal energies haven't been checked against measurements, and aren't etch rates. They can jump by several eV between coverages, with how well the hole heals. Of about 1,600 whose remaining atoms another calculation also reached, a fifth were over 10% lower with the rest in its lowest known form. RPBE's removal energies can be far below the others'. In one test each on Si, TiN and HfO₂, relaxing the slabs in RPBE at its own volume raised them by 1, 5 and 19% (up to 0.65 eV), which closed under a fifth of that difference. A second search, twice as hard and from another seed, ended over 0.05 eV a cell above or below the first in 3 of 78 plain overlayers, and in 33 of 76 rebuilt layers. Those 33 differed by a median 3% of the mean reaction energy (0.04 eV), and four by over 10%. On the same structures and one k-point, VASP differed from our DFT code by a mean 0.7% in both 173 reaction energies (0.01 eV) and 100 removal energies (0.03 eV). Lower structures can still have been missed. A rebuilt layer's shift of levels depends on the structure that its search ended in, which all the methods share. In 76 such layers a second search moved it by a mean 22% (0.24 eV) in r²SCAN+rVV10, and by up to 2 eV, with a change of sign. It moved 78 plain overlayers' shifts by a mean 4%, and seven of those by 0.05 to 0.5 eV.", "doubts": ["Some of these results are doubtful; see the notes after them."], "lowest_structure_in_r²SCAN+rVV10": "Back bonds broken in the cell: 77. Added atoms that lie beneath a neighbour: 14. Atoms other than H, N, O, S and halogens that lie over 1.2 Å from the starting places that they best match: 19 Cu (up to 3.6 Å; 12 lifted by over 1.5 Å, and at most 3.6). With so many moved, another matching of the atoms could give far fewer broken and new bonds. New bonds among the surface's own atoms: 14 Cu–Cu.", "reaction_energies_eV (negative is downhill)": [{"reaction": "1/2 O₂(g) → O(surface)", "mean_from_the_starting_surface": {"r²SCAN+rVV10": -1.5, "RPBE": -0.87, "rev-vdW-DF2": -1.34}, "methods_on_its_sign": "they agree", "mean_from_12_to_18_in_the_cell": {"r²SCAN+rVV10": -1.41, "RPBE": -0.84, "rev-vdW-DF2": -1.27}}, {"reaction": "O(g) → O(surface)", "mean_from_the_starting_surface": {"r²SCAN+rVV10": -4.33, "RPBE": -3.77, "rev-vdW-DF2": -4.42}, "methods_on_its_sign": "they agree"}, {"reaction": "H₂O(g) → O(surface) + H₂(g)", "mean_from_the_starting_surface": {"r²SCAN+rVV10": 0.99, "RPBE": 1.49, "rev-vdW-DF2": 1.08}, "methods_on_its_sign": "they agree"}], "taking_off_an_atom": {"about": "The energy to take one atom of the surface into the gas, alone or with ligands from within 5 Å. PET-MAD-S ranked up to 12 unlike atoms that have enough within that reach, mostly with only their own and the nearest others, and DFT relaxed what the easiest of those left behind. That had no further search, so each value is an upper bound on its reaction's energy in this cell. A lone atom was taken from a modified site. Bonds and moves are net changes, since a like atom can drop into the hole. Only these products were tried.", "from_this_surface": [{"leaves_as": "Cu(g)", "its_unpaired_electrons_in_r²SCAN+rVV10": 1, "energy_eV": {"r²SCAN+rVV10": 4.4, "RPBE": 3.38, "rev-vdW-DF2": 3.99}, "methods_on_the_sign": "they agree", "bonds_cut": {"Cu–Cu": 5, "Cu–O": 2}, "net_bonds_gained_by_the_rest": {"Cu–O": 2, "Cu–Cu": 1}, "atoms_tried": 9, "largest_move_of_the_rest_Å": 1.18, "doubts": ["Some of these results are doubtful; see the notes after them."], "notes_on_the_results": {"doubts": ["In RPBE the program warned of: unconfirmed state.", "In rev-vdW-DF2 the program warned of: unconfirmed state."]}}, {"leaves_as": "CuO(g)", "its_unpaired_electrons_in_r²SCAN+rVV10": 1, "energy_eV": {"r²SCAN+rVV10": 5.97, "RPBE": 4.11, "rev-vdW-DF2": 5.23}, "methods_on_the_sign": "they agree", "bonds_cut": {"Cu–Cu": 2, "Cu–O": 4}, "net_bonds_gained_by_the_rest": {"Cu–Cu": -1, "Cu–O": 1}, "its_ligands": "It had 1 of its 1 ligand already.", "atoms_tried": 9, "largest_move_of_the_rest_Å": 1.63}], "from_the_starting_surface": [{"leaves_as": "Cu(g)", "its_unpaired_electrons_in_r²SCAN+rVV10": 1, "energy_eV": {"r²SCAN+rVV10": 5.08, "RPBE": 3.77, "rev-vdW-DF2": 4.41}, "methods_on_the_sign": "they agree", "bonds_cut": {"Cu–Cu": 9}, "atoms_tried": 1, "largest_move_of_the_rest_Å": 0.04}]}, "the_modified_layer": {"about": "All in r²SCAN+rVV10, as means over each group. For the surface's own atoms, two numbers are the values before and after the modification. Bonds are judged by distance. A back bond joins two of the starting surface's atoms, other than H and terminal groups, and counts as broken once it's 25% longer or another atom has gone into it. ICOHP (more negative for a stronger covalent bond, and not a bond energy) and the bond order ICOBI come from our DFT code's own, still provisional projection, and compare only between bonds of the same elements. Bader's charges are left out where their basins are in doubt. Löwdin's depend on the projection, and show only trends.", "added_atoms": [{"atoms": "10 O, bonded to 4 Cu, with at least one of those over 0.6 Å above it", "height_over_those_Å": 0.04, "Bader_charge_e": -1.12, "Löwdin_charge_e": -1.02, "O–Cu": {"length_Å": 1.898, "range_Å": [1.8, 2.24], "ICOHP_eV": -2.47, "ICOBI": 0.3}}, {"atoms": "4 O, bonded to 5 Cu, with at least one of those over 0.6 Å above it", "height_over_those_Å": 0.34, "Bader_charge_e": -1.13, "Löwdin_charge_e": -1.07, "O–Cu": {"length_Å": 1.989, "range_Å": [1.82, 2.17], "ICOHP_eV": -1.78, "ICOBI": 0.21}}, {"atoms": "4 O, bonded to 3 Cu", "height_over_those_Å": 0.57, "Bader_charge_e": -1.08, "Löwdin_charge_e": -1.0, "O–Cu": {"length_Å": 1.829, "range_Å": [1.8, 1.89], "ICOHP_eV": -3.06, "ICOBI": 0.4}}], "lowest_and_highest_added_atom_over_the_starting_top_Å": [-2.78, 3.71], "mean_distance_to_the_nearest_like_added_atom_Å": {"O": 2.82}, "the_surface's_atoms": [{"atoms": "10 Cu, bonded to 1 O of the added atoms", "rise_Å": 0.0, "Bader_charge_e": [0.0, 0.21], "change_of_Löwdin_charge_e": 0.16, "back_bonds_an_atom": {"before": 12.0, "kept": 10.0, "broken": 2.0}, "kept_back_bonds": {"to": "Cu", "length_Å": [2.516, 2.541], "ICOHP_eV": [-0.83, -0.78], "ICOBI": [0.101, 0.105]}}, {"atoms": "10 Cu, bonded to 2 O of the added atoms", "rise_Å": 0.47, "Bader_charge_e": [0.01, 0.55], "change_of_Löwdin_charge_e": 0.39, "back_bonds_an_atom": {"before": 11.1, "kept": 6.7, "broken": 4.4, "new": {"Cu": 1.4}}, "kept_back_bonds": {"to": "Cu", "length_Å": [2.514, 2.752], "ICOHP_eV": [-0.83, -0.46], "ICOBI": [0.105, 0.063]}}, {"atoms": "8 lifted Cu, bonded to 2 O of the added atoms", "rise_Å": 2.73, "Bader_charge_e": [-0.01, 0.64], "change_of_Löwdin_charge_e": 0.5, "size_of_the_Hirshfeld_moment_μB": [0, 0.12], "back_bonds_an_atom": {"before": 10.1, "kept": 5.1, "broken": 5.0, "new": {"Cu": 1.2}}, "kept_back_bonds": {"to": "Cu", "length_Å": [2.514, 2.787], "ICOHP_eV": [-0.86, -0.38], "ICOBI": [0.119, 0.06]}}, {"atoms": "3 Cu, bonded to 3 O of the added atoms", "rise_Å": 0.64, "Bader_charge_e": [0.01, 0.79], "change_of_Löwdin_charge_e": 0.62, "size_of_the_Hirshfeld_moment_μB": [0, 0.21], "back_bonds_an_atom": {"before": 11.0, "kept": 5.7, "broken": 5.3, "new": {"Cu": 1.0}}, "kept_back_bonds": {"to": "Cu", "length_Å": [2.514, 2.836], "ICOHP_eV": [-0.84, -0.3], "ICOBI": [0.11, 0.046]}}, {"atoms": "3 lifted Cu, bonded to 3 O of the added atoms", "rise_Å": 3.24, "Bader_charge_e": [-0.03, 0.88], "change_of_Löwdin_charge_e": 0.75, "size_of_the_Hirshfeld_moment_μB": [0, 0.37], "back_bonds_an_atom": {"before": 9.0, "kept": 3.3, "broken": 5.7}, "kept_back_bonds": {"to": "Cu", "length_Å": [2.516, 2.754], "ICOHP_eV": [-0.9, -0.38], "ICOBI": [0.131, 0.083]}}, {"atoms": "1 Cu, bonded to 4 O of the added atoms", "rise_Å": 0.62, "Bader_charge_e": [0.02, 1.07], "change_of_Löwdin_charge_e": 0.85, "size_of_the_Hirshfeld_moment_μB": [0, 0.54], "back_bonds_an_atom": {"before": 12.0, "kept": 5.0, "broken": 7.0, "new": {"Cu": 1.0}}, "kept_back_bonds": {"to": "Cu", "length_Å": [2.514, 2.926], "ICOHP_eV": [-0.83, -0.13], "ICOBI": [0.102, 0.016]}}, {"atoms": "1 lifted Cu, bonded to 4 O of the added atoms", "rise_Å": 3.24, "Bader_charge_e": [0.02, 1.1], "change_of_Löwdin_charge_e": 0.87, "size_of_the_Hirshfeld_moment_μB": [0, 0.58], "back_bonds_an_atom": {"before": 12.0, "kept": 2.0, "broken": 10.0, "new": {"Cu": 2.0}}, "kept_back_bonds": {"to": "Cu", "length_Å": [2.504, 2.853], "ICOHP_eV": [-0.74, -0.21], "ICOBI": [0.101, 0.025]}}], "broken_back_bonds_in_the_cell": 77, "the_cell's_net_and_summed_absolute_moments_μB": {"after": [5.58, 5.6]}}, "levels_eV": {"work_function_before_and_after": {"r²SCAN+rVV10": [4.95, 5.5], "RPBE": [4.66, 5.2], "rev-vdW-DF2": [5.06, 5.68]}, "its_change": {"r²SCAN+rVV10": 0.55, "RPBE": 0.54, "rev-vdW-DF2": 0.62}}, "other_structures": {"others_that_r²SCAN+rVV10_relaxed_to_within_0.01_to_0.2_eV_a_cell": 3, "some_with_other_sites_or_bonds (which needn't be the next lowest)": [{"r²SCAN+rVV10_energy_above_this_one_eV_a_cell": 0.02, "added_atoms": "12 O bonded to 4 Cu, with at least one of those over 0.6 Å above it; 4 O bonded to 3 Cu; 2 O bonded to 5 Cu, with at least one of those over 0.6 Å above it. Broken bonds of the surface's own: 77. New ones: 12."}]}, "structure": {"about": "Relaxed in r²SCAN+rVV10, in Cartesian Å, and without its 24 deepest atoms.", "cell": [[8.721, 0.0, 0.0], [-4.36, 7.553, 0.0], [0.0, 0.0, 28.0]], "added": ["O 6.75 0.67 13.90", "O 5.76 4.17 13.90", "O 1.33 3.80 13.78", "O 1.53 0.23 13.00", "O -0.53 6.51 12.55", "O 3.52 6.25 12.18", "O 3.17 2.54 11.95", "O -1.43 2.72 11.75", "O 1.10 0.59 10.14", "O 5.60 0.62 10.03", "O -1.10 6.37 9.97", "O 1.08 4.58 9.70", "O 5.22 4.54 9.37", "O -1.24 2.70 7.56", "O 3.47 6.42 7.56", "O 2.74 2.53 7.51", "O 5.18 1.05 7.44", "O -0.81 6.28 7.42"], "others": ["Cu 6.38 2.44 13.78", "Cu 1.67 2.02 13.28", "Cu -1.76 5.35 13.27", "Cu 8.45 0.31 13.25", "Cu 0.94 7.40 13.20", "Cu 2.28 5.08 12.91", "Cu 4.42 3.60 12.81", "Cu -0.14 3.52 12.78", "Cu -1.99 7.28 11.39", "Cu 0.26 5.53 11.14", "Cu 2.40 7.19 11.05", "Cu 4.44 1.64 11.01", "Cu -0.22 1.71 10.82", "Cu 4.33 5.38 10.77", "Cu 2.21 3.51 10.71", "Cu 6.30 3.63 10.55", "Cu 4.40 7.29 8.89", "Cu 6.65 1.66 8.87", "Cu 1.96 1.59 8.87", "Cu -0.01 7.41 8.78", "Cu -0.07 3.59 8.65", "Cu 2.26 5.51 8.62", "Cu 3.99 3.50 8.48", "Cu -2.16 5.45 8.43", "Cu 4.40 5.01 6.18", "Cu 6.51 3.82 6.16", "Cu 4.39 2.51 6.13", "Cu 0.04 5.01 6.13", "Cu 2.16 3.83 6.12", "Cu 0.03 0.00 6.11", "Cu 2.14 1.23 6.09", "Cu 0.03 2.51 6.06", "Cu 6.59 1.21 6.06", "Cu 2.18 6.28 6.05", "Cu -2.22 6.30 6.05", "Cu -0.01 7.54 5.99"]}, "notes_on_the_results": {"doubts": ["In rev-vdW-DF2 the program warned of: unconfirmed state."]}, "run_times": ["r²SCAN+rVV10 relaxation of the starting surface in our DFT code, with other functionals' single points (60 atoms): 831 s on 16 vCPUs (AMD EPYC).", "r²SCAN+rVV10 relaxations of a gas in our DFT code, with other functionals' single points, 6 runs (1 to 3 atoms): 29 to 800 s each on 8 vCPUs (AMD EPYC).", "relaxations with the treatment undone, on the learned potential PET-MAD-S (1.6): 35 s on 32 vCPUs (AMD EPYC).", "r²SCAN+rVV10 relaxations of the surfaces that products leave behind, in our DFT code, with other functionals' single points, 2 runs (59 to 77 atoms): 465 to 7,636 s each on 32 vCPUs (AMD EPYC).", "basin hopping on the learned potentials PET-MAD-XS and PET-MAD-S (1.6), 2 runs (78 atoms): 1,502 to 2,093 s each on 16 vCPUs (AMD EPYC, Intel Xeon).", "random changes to structures, with no calculation: 8 s on 4 vCPUs (Intel Xeon).", "relaxations with a learned potential, and not DFT, 2 runs (78 atoms): 3 to 30 s each on one shared H100.", "r²SCAN+rVV10 relaxations of a coverage's candidates in our DFT code, with other functionals' single points, 2 runs (78 atoms): 4,664 to 7,256 s each on 32 vCPUs (AMD EPYC)."]}